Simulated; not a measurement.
{"formula": "Cu2ZnSiTe4", "space_group": "I-42m", "property": "Bader charges", "method": {"name": "r²SCAN+rVV10, with Bader's analysis of the density", "program": "our DFT code", "known_error": "In our tests on over 100 crystals, our DFT code's and VASP's mean charges of an element differed by 0.01 e in the median, and by about 0.3 e at most, in perchlorates, where our DFT code's match a calculation with all the electrons."}, "notes": ["A Bader charge is not an oxidation state: in a salt it's usually smaller, and in an alloy it also counts how the atoms share the space.", "Our own script averages the atoms' charges, and gives any maximum of the density on a bond between two like atoms of a non-metal or metalloid to those atoms.", "The values leave out spin–orbit coupling.", "The remaining notes are on the crystal's structure and ground state.", "r²SCAN+rVV10 puts Cu's and Ag's filled d levels too high, so such a compound's gap is typically 0.6 to 1.1 eV too narrow, and can close.", "With spin–orbit coupling a gap in r²SCAN+rVV10 is usually too narrow, so it needn't be nearer the real one than the gap without."], "structure": {"cell": {"a": 5.948, "c": 11.838}, "sites": [["Cu", "4d", 0, 0.5, 0.25], ["Zn", "2a", 0, 0, 0], ["Si", "2b", 0, 0, 0.5], ["Te", "8i", 0.2423, 0.2423, 0.3703]], "relaxed_in": "r²SCAN+rVV10", "starting_structure": "a calculated one from the Materials Project"}, "values": {"mean_charges_e": {"Cu": 0.19, "Zn": 0.58, "Si": 0.79, "Te": -0.44}, "mean_basin_volumes_Å3": {"Cu": 16.6, "Zn": 17.1, "Si": 17.3, "Te": 35.5}}, "ground_state": {"method": "r²SCAN+rVV10", "program": "our DFT code", "energy_above_hull_meV_per_atom": 9, "magnetic_order": "none"}, "run_times": {"this_property": ["Our DFT code, r²SCAN+rVV10 single point with Bader charges (8 atoms, 200 k-points): 19 s on 4 vCPUs (AMD EPYC)."]}}